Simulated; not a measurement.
{"step": "MoBr* + H* → Mo* + HBr*", "face": "hexagonal MoSi₂(10-11)", "about": "Part of a network of reactions for the thermal atomic layer deposition of MoSi2 on itself. The slab was cut from the crystal at rev-vdW-DF2's lattice (a = 4.612, c = 6.600 Å), and is 6.8 Å thick, with its lowest 45% of atoms held and Si outermost. In rev-vdW-DF2 it had the lowest surface energy, by only 0.7%, of 24 endings of 6 low-index faces that aren't polar, each in its smallest cell, at chemical potentials midway between those of the film's equilibria with its two neighbouring solids. In rev-vdW-DF2's tests of this slab with Cl, CO and an adatom, a finer k-mesh than the energies' moved an energy of adsorption by up to 0.02 eV (1.5%), a wider cell (where the site was the same) by 0.02 eV (1.3%), and more held layers by 0.03 eV (2.0%), where the percentages are of those energies' mean size. The solid MoSi2 of a cycle's reactions is the usual form, against which this one's static energy is +0.028 eV an atom in rev-vdW-DF2. The film is taken to be this form of the crystal, though it may grow in another, or be amorphous.", "method": "Plane-wave PAW DFT in our DFT code. rev-vdW-DF2 made the structures and vibrations, from starts that learned potentials proposed, and r²SCAN+rVV10, optB88-vdW and RPBE are single points on those structures. optB88-vdW is close kin to rev-vdW-DF2, so their agreement shows little, and RPBE has no dispersion, so it binds large fragments too weakly. A star marks what is adsorbed. Each fragment is alone in its cell on a clean face, where a film that grows is crowded and rough. Energies are electronic, with no zero-point energy unless they say so. The slab is Mo18Si42, with its lowest 27 atoms held, in a cell of 1.07 nm² by 22.5 Å, with a dipole correction. Its k-mesh is 2×2 shifted for structures and 3×3 for energies, which are extrapolated from a Gaussian smearing of 0.2 eV. Each energy had a search for lower electronic states. rev-vdW-DF2's also tested for a magnet, and the other methods have spin only where it found one. Wavenumbers are with the slab held still, so by the reduced mass the stretch of a bond to one of its atoms is too low, by up to about half where that atom is much the lighter. Reactants and products are each at their lowest found, and apart, from runs that aren't among those timed here. Atoms count as bonded within 1.22 times the sum of their covalent radii plus 0.1 Å, and hollows of different stacking aren't told apart.", "search": "The learned potential PET-MAD began 18 scans and 40 guesses with the bonds half made, and refined the lowest, which it also tried at 24 other places. Another learned potential climbed from 32 copies of the lowest tops. DFT tried 2 of the lowest paths, and a lower one may exist. Moves between sites and conformers are taken to be faster than the step. One calculator jumped between all these structures, which is the likely cause of any warning on its trajectory's energy.", "known_errors": ["Against 15 barriers of small molecules on Ru, Rh, Ir and NiAl, derived from measurements (three are those of functionals that match molecular beams, one of them RPBE), the mean absolute error was 0.41 eV (46% of the mean size) in rev-vdW-DF2, 0.50 (55%) in r²SCAN+rVV10, 0.35 (39%) in optB88-vdW and 0.16 (18%) in RPBE. On average rev-vdW-DF2 put the 7 from the gas 0.56 eV (77%) too low, the 5 splittings on the surface 0.29 eV (31%) too low and the 3 recombinations 0.28 eV (22%) too high. In rev-vdW-DF2, 29 differences between them of over 0.2 eV (0.87 on average) were 58% off, and 86% had the right sign. So rev-vdW-DF2 missed our pass mark (0.2 eV and 25%, with differences under 50% off and 85% right in sign). RPBE met it. Trends between faces are barely tested. No measured case had a halogen, a precursor or a large ligand, or was on Mo or a silicide.", "In all 26 whole reactions that were checked against tabulated enthalpies (of metal halides, carbonyls and RuO₄), all four methods put the way from the gaseous precursor to the film too far uphill, by a mean 1.6 to 1.9 eV a molecule (47% to 57% of the mean size). Their spread doesn't show this error, and how it's shared among the steps is unknown.", "A random 162 steps were searched again on PET-MAD alone, about three times as hard and from another seed. In rev-vdW-DF2 its top was over 0.1 eV lower (about 14% of a typical barrier) in 24, and that much higher in 11. Only 10 of the lower ones were converged saddles that lead to the products, and those were at most 0.5 eV lower.", "As a test of the program alone, VASP made r²SCAN+rVV10 single points on the same structures for 1099 steps of smaller fragments without spin. Its barriers differed from our DFT code's by a mean 0.004 eV (0.6% of their mean size), and by at most 0.03."], "outcome": "The top is a saddle that was converged on DFT's forces, with a negative curvature along its mode. DFT relaxations from its two sides gave the structures before and after it. Those could stop at 0.05 eV/Å, so either may be a shelf and no true minimum. The saddle's mode hardly changes the reacting Mo–Br or Br–H distance, so it's mainly another motion, such as a turn, a slide or an approach to the slab.", "top_above_the_reactants_eV": {"rev-vdW-DF2": 2.44, "r²SCAN+rVV10": 2.64, "optB88-vdW": 2.46, "RPBE": 2.33, "range": "0.31 eV, 13% of their mean size (0.20 eV without RPBE)"}, "reaction_energy_eV": {"rev-vdW-DF2": 2.32, "r²SCAN+rVV10": 2.77, "optB88-vdW": 2.29, "RPBE": 2.28, "range": "0.49 eV, 20% of their mean size (0.48 eV without RPBE)", "signs": "agree"}, "rates": {"about": "By transition-state theory, at kT/h over the highest in free energy of the top and the two sides, with no tunnelling, diffusion or count of equivalent paths. Where two fragments meet, a constant is per site, and is to be multiplied by both coverages. The adsorbate's atoms vibrate harmonically on a rigid slab, with imaginary modes and those under 50 cm⁻¹ raised to that, which understates the entropy of what is loosely bound.", "°C": [200, 300, 400], "forward": {"rev-vdW-DF2_zero_point_change_to_the_top_eV": -0.04, "rev-vdW-DF2_prefactor_over_the_top_at_300_°C_per_s": "7.3e+13", "log10_rate_constant_per_s": {"rev-vdW-DF2": [-11.8, -7.2, -4.0], "r²SCAN+rVV10": [-15.0, -9.7, -6.0], "optB88-vdW": [-12.1, -7.5, -4.2], "RPBE": [-10.6, -6.2, -3.2], "range": [4.4, 3.5, 2.8], "range_without_RPBE": [3.2, 2.5, 2.0]}}, "backward": {"rev-vdW-DF2_zero_point_change_to_the_top_eV": -0.01, "rev-vdW-DF2_prefactor_over_the_top_at_300_°C_per_s": "3.9e+12", "log10_rate_constant_per_s": {"rev-vdW-DF2": [11.4, 11.6, 11.8], "r²SCAN+rVV10": [13.0, 13.1, 13.1], "optB88-vdW": [10.8, 11.1, 11.4], "RPBE": [12.1, 12.2, 12.3], "range": [2.2, 2.0, 1.7], "range_without_RPBE": [2.2, 2.0, 1.7]}}}, "in_rev-vdW-DF2": {"apart": {"MoBr*": "Mo to 2 Mo and 3 Si", "H*": "H to 1 Mo and 1 Si", "Mo*": "Mo to 2 Mo and 4 Si", "HBr*": "no bond to the slab"}, "along_the_path": {"before": {"eV_against_the_top_on_the_structures_mesh": -2.2, "parting_Mo1–Br2_Å": 2.41, "forming_Br2–H3_Å": 4.64, "bonded": "Mo to 2 Mo and 3 Si; H to 1 Si"}, "top": {"eV_against_the_top_on_the_structures_mesh": 0.0, "parting_Mo1–Br2_Å": 4.8, "forming_Br2–H3_Å": 1.46, "bonded": "Mo to 2 Mo and 4 Si"}, "after": {"eV_against_the_top_on_the_structures_mesh": -0.02, "parting_Mo1–Br2_Å": 5.14, "forming_Br2–H3_Å": 1.46, "bonded": "Mo to 2 Mo and 4 Si"}}, "at_the_top": {"bonds_to_the_slab_Å": {"Mo1–Si(s)": [2.35, 2.35, 2.42, 3.11], "Mo1–Mo(s)": [2.58, 3.39]}, "own_bonds_Å": {"Br2–H3": 1.46}, "bader_charge_e": -0.03, "bader_charges_e": {"Mo1": 0.04, "Br2": -0.19, "H3": 0.12}, "work_function_eV": {"clean": 5.07, "with_it": 4.76}, "d_band_centre_of_the_bonded_atoms_when_clean_eV": -0.2, "largest_move_of_a_slab_atom_Å": 0.37, "wavenumbers_cm-1": "159i 18 24 41 143 186 224 238 2266", "structure_Å": "Mo1 0.00 0.00 0.70; Br2 -1.83 3.89 2.85; H3 -2.11 4.08 1.44; Mo(s) -1.24 -1.05 -2.28; Mo(s) 1.64 -0.62 -1.19; Si(s) -0.27 1.22 -1.30; Si(s) -2.35 -0.06 0.11; Si(s) 2.62 1.54 0.04; Si(s) -0.55 -2.21 0.10"}}, "notes": ["In r²SCAN+rVV10 the top lies below the reactants or the products, so the barrier is only the rise to the higher of those."], "run_times": ["a search for a fragment's poses with the learned potential PET-MAD (62 atoms): 148 s on 16 vCPUs (Intel Xeon).", "a search for a step's saddles with the learned potential PET-MAD (63 atoms): 741 s on 16 vCPUs (AMD EPYC).", "rev-vdW-DF2 search for a saddle and its ends in our DFT code, with the learned potential PET-MAD choosing the steps, 2 runs (63 atoms): 544 to 710 s each on 16 vCPUs (AMD EPYC, Intel Xeon).", "rev-vdW-DF2 relaxation of a slab in our DFT code (60 atoms): 35 s on 16 vCPUs (Intel Xeon).", "rev-vdW-DF2 single point on a slab in our DFT code, with a search for lower electronic states, 3 runs (60 to 63 atoms): 17 to 392 s each on 16 vCPUs (AMD EPYC, Intel Xeon).", "r²SCAN+rVV10 single point on a slab in our DFT code, with a search for lower electronic states, 2 runs (60 to 63 atoms): 61 to 170 s each on 16 vCPUs (AMD EPYC, Intel Xeon).", "optB88-vdW single point on a slab in our DFT code, with a search for lower electronic states, 2 runs (60 to 63 atoms): 23 to 101 s each on 16 vCPUs (AMD EPYC, Intel Xeon).", "RPBE single point on a slab in our DFT code, with a search for lower electronic states, 2 runs (60 to 63 atoms): 16 to 34 s each on 16 vCPUs (AMD EPYC, Intel Xeon).", "searches for saddles and their ends with a learned potential, and not DFT (63 atoms): 39 s on one shared H100.", "rev-vdW-DF2 force constants of an adsorbate by finite differences in our DFT code (63 atoms): 171 s on 16 vCPUs (Intel Xeon)."]}